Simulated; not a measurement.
{"formula": "InGa14Sn", "space_group": "Amm2", "property": "relaxed structure and formation energy", "method": {"name": "r²SCAN", "program": "dft", "known_error": "On alloys and other crystals with few anions or none in our tests, it missed measured formation enthalpies by 0.05 eV per atom and volumes by 1.5% on average. Its competing phases and elements may have used any of our builds. Put on one zero, their energies agreed within 0.13 meV per atom in nine of ten, but about one magnetic run in fifty ended in another state."}, "notes": ["The values with spin–orbit coupling rest on a further run, with no atom moved. All the others leave it out.", "The hull is built from a list of measured and predicted phases of these elements, in the same method. Most of those were relaxed by a learned potential and then loosely by DFT, which in a few left the potential's cell as it was.", "The states at the Fermi level are averaged over about 0.1 eV.", "A label such as Ga1 counts that element's sites, in the structure's order.", "The formation energy is relative to tetragonal In, α-Ga and grey Sn.", "Our list of phases has no other structure of this formula, so none was compared.", "r²SCAN puts grey tin, the reference for Sn, about 0.1 eV per atom too far below white tin, the metal (against the real difference in Mehl et al., arXiv:2010.07168). So a metal's formation energy can be about 0.1 eV too high for each Sn atom, as our fit to measured intermetallics also finds, with a wide scatter. That changes its energy above the hull only where elemental Sn is a competing phase."], "values": {"formation_energy_eV_per_atom": 0.099, "energy_above_hull_meV_per_atom": 99, "cohesive_energy_eV_per_atom": 2.74, "band_gap_eV": 0.0, "states_at_fermi_level_per_eV_per_atom": 0.36, "unenhanced_sommerfeld_coefficient_mJ_per_K2_per_mol_of_atoms": 0.84, "density_g_per_cm3": 6.16, "volume_Å3_per_atom": 20.39, "magnetic_order": "none", "formation_energy_with_spin_orbit_eV_per_atom": 0.1, "band_gap_with_spin_orbit_eV": 0.0, "states_at_fermi_level_with_spin_orbit_per_eV_per_atom": 0.36, "dimensions_of_bonding": 3, "is_polar": true, "nearest_neighbours_Å": {"Ga–Ga": 2.65, "Ga–Sn": 2.83, "In–Ga": 2.84}, "neighbours": {"In": "6 Ga (2 at 2.84 and 4 at 2.87 Å)", "Ga1 and Ga2": "6 Ga at 2.66 to 2.70 Å", "Ga3": "7 Ga at 2.65 to 2.84 Å and 1 Sn at 2.83 Å", "Ga4": "7 Ga at 2.66 to 2.81 Å and 1 In at 2.84 Å", "Ga5": "6 Ga (4 at 2.70 and 2 at 2.71 Å)", "Ga6": "6 Ga (2 at 2.81 and 4 at 2.84 Å)", "Ga7": "6 Ga at 2.65 to 2.84 Å, 1 Sn at 2.85 Å and 1 In at 2.87 Å", "Sn": "6 Ga (2 at 2.83 and 4 at 2.85 Å)"}, "lowest_mixture_of_other_formulas": [{"formula": "Ga", "share_of_atoms": 0.875}, {"formula": "In", "share_of_atoms": 0.062}, {"formula": "Sn", "share_of_atoms": 0.062}], "energy_above_that_mixture_meV_per_atom": 99}, "structure": {"cell": {"a": 5.408, "b": 8.309, "c": 14.518}, "sites": [["In", "2a", 0, 0, 0], ["Ga", "2b", 0.5, 0, 0.1622], ["Ga", "2b", 0.5, 0, 0.6699], ["Ga", "4c", 0.2552, 0, 0.3239], ["Ga", "4c", 0.2535, 0, 0.8285], ["Ga", "4d", 0, 0.2513, 0.2544], ["Ga", "4e", 0.5, 0.2498, 0.9206], ["Ga", "8f", 0.2549, 0.2543, 0.0936], ["Sn", "2a", 0, 0, 0.4944]], "relaxed_in": "r²SCAN", "before_relaxation": {"source": "a calculated one from the Alexandria database", "space_group": "Amm2", "cell": {"a": 5.595, "b": 8.642, "c": 14.143}, "sites": [["In", "2a", 0, 0, 0], ["Ga", "2b", 0.5, 0, 0.1577], ["Ga", "2b", 0.5, 0, 0.6525], ["Ga", "4c", 0.2549, 0, 0.3251], ["Ga", "4c", 0.2557, 0, 0.8202], ["Ga", "4d", 0, 0.2491, 0.2664], ["Ga", "4e", 0.5, 0.2469, 0.9162], ["Ga", "8f", 0.2511, 0.2484, 0.0993], ["Sn", "2a", 0, 0, 0.5045]]}}, "notes_on_the_results": {"notes": ["DFT reaches this structure both by itself and after a learned potential has taken the relaxation's first steps. No distortion of lower symmetry was looked for, except any that an order of spins or orbitals brings, so the crystal may be unstable against one.", "No moments survive from a start with parallel spins."]}, "run_times": {"relaxation_and_ground_state": ["The learned potential PET-MAD, first guess at the structure, which DFT may not use (16 atoms): 10 s on 4 vCPUs (Intel Xeon).", "r²SCAN single point, 3 runs (16 atoms): from 29 s (120 k-points, light settings) to 43 s (32 k-points, spin-polarised) on 4 vCPUs (Intel Xeon), summing to 1.9 min.", "r²SCAN single point, 2 runs (16 atoms): 15 s (120 k-points, spin-polarised, light settings) and 36 s (648 k-points) on 16 vCPUs (Intel Xeon).", "r²SCAN relaxation, 3 runs (16 atoms, 6 steps): from 18 s (48 k-points) to 45 s (648 k-points) on 16 vCPUs, summing to 1.7 min.", "r²SCAN single point with band energies (16 atoms, 144 k-points, bands at 137 k-points): 41 s on 16 vCPUs (Intel Xeon).", "r²SCAN single point with density of states (16 atoms, 60 k-points, 480-point k-mesh for the density of states): 25 s on 16 vCPUs (Intel Xeon).", "r²SCAN+SOC single point with density of states (16 atoms, 60 k-points, 480-point k-mesh for the density of states): 91 s on 16 vCPUs (Intel Xeon).", "Together these used 91 vCPU-minutes."]}}